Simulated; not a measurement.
{"formula": "SrAlSi", "space_group": "I4_1md", "property": "orbital make-up of the electronic states", "method": {"name": "r²SCAN, with Löwdin's projections of the states", "program": "our DFT code", "known_error": "In our tests on 61 crystals, our DFT code and VASP agreed within 0.05 eV on a centre and 1 point on a share nine times in ten, but another choice of orbitals often changes a share by 10 to 60% of itself, and typically moves a centre by 0.1 eV, or by 0.3 for an early metal's d and 0.7 for a metal's p."}, "notes": ["Our DFT code projects the states on free atoms' orbitals, made orthogonal by Löwdin's method, and our own script averages over energy, so counts and shares are approximate.", "A shell's centre is the mean energy of the middle 80% of its filled states, over all its element's atoms, and its marks are the means around their 10% and 90% points. Its count includes its share of the bonds, so a formally empty shell has one too.", "Energies are from the Fermi level, and states are counted down to −17 eV. A shell may have gaps between its marks, so its centre is a mean and needn't be a level. Weight in a distant band can pull a mark far out, and the centre too.", "Densities of states are of both spins, and are converged to about 5%, except beside narrow peaks and in dips. Those at the Fermi level are averaged over about 0.1 eV, so beside a steep edge they take in its tail.", "The rest of the states lies in shells that aren't named, such as most elements' outer s, or in no orbital, as between the atoms. Most metals' empty p shells aren't projected on, so their neighbours' counts and shares take in part of that weight.", "The empty d shell of Sr is projected on for the shares, and not for the counts.", "The d shell of Sr is wide enough to take in part of the neighbours' states, so its weight at the Fermi level can be too high."], "structure": {"cell": {"a": 4.432, "c": 14.883}, "sites": [["Sr", "4a", 0, 0, 0], ["Al", "4a", 0, 0, 0.4181], ["Si", "4a", 0, 0, 0.584]], "relaxed_in": "r²SCAN", "starting_structure": "a calculated one from the Alexandria database"}, "values": {"filled_shells": {"Al 3p": {"electrons_per_atom": 2.4, "centre_eV": -2.82, "lower_mark_eV": -8.0, "upper_mark_eV": -0.4}, "Si 3p": {"electrons_per_atom": 3.5, "centre_eV": -2.5, "lower_mark_eV": -5.3, "upper_mark_eV": -0.7}}, "states_at_the_fermi_level_per_eV_per_atom": 0.41, "mean_states_per_eV_per_atom_in_ranges_from_the_fermi_level": {"−1.5 to 0 eV": 0.45, "−0.3 to 0 eV": 0.45, "0 to 0.3 eV": 0.35, "0 to 1.5 eV": 0.3}, "shares_at_the_fermi_level_percent": {"Sr 4d": 43, "Al 3p": 27, "Si 3p": 19, "the rest": 11}, "states_at_the_fermi_level_per_eV_per_atom_of_its_element": {"Sr 4d": 0.53, "Al 3p": 0.33, "Si 3p": 0.23}}, "ground_state": {"method": "r²SCAN", "program": "our DFT code", "energy_above_hull_meV_per_atom": 44, "magnetic_order": "none"}, "notes_on_the_results": {"notes": ["Within 1.5 eV of the Fermi level the density of states, per eV and atom and averaged over about 0.1 eV, is highest (0.53) at −0.90 eV. Within 1.5 eV of the Fermi level it is lowest (0.24) at +0.60 eV.", "The remaining notes are on the crystal's structure and ground state.", "The crystal lies 44 meV per atom above another structure of this formula, one from the Materials Project in space group P-6m2."]}, "run_times": {"this_property": ["Our DFT code, r²SCAN single point with density of states, 2 runs (6 atoms, 9×9×9 k-mesh, 16×16×16 k-mesh for the density of states): 28 to 29 s each on 16 vCPUs (Intel Xeon).", "Of these, the runs added for the analysis of the shells (methods run: r²SCAN) used 7.7 vCPU-minutes.", "Of these, the runs added for the analysis of the Fermi level (methods run: r²SCAN) used 7.5 vCPU-minutes.", "A calculation may also rest on runs that weren't added for it."]}}